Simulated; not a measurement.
{"material": "V(110) on CaF₂(111) (fluorite structure)", "family": "metal films on oxides and halides", "design": {"metal": "V(110)", "substrate": "CaF2(111)"}, "interface": "V(110) on CaF₂(111) (fluorite structure)", "metal_structure": "bcc", "model": "A clean film on a clean face, at 0 K. It is strained to a common cell with at least six of its atoms to a layer, and never to a smaller one or a multiple of that, even where the two lattices match, so it usually meets the face at many different sites. The work of adhesion is the work to part them, or twice the metal's surface energy if that is less. The contact angle follows from it by the Young–Dupré equation.", "method": "r²SCAN+rVV10 with PAW at 450 eV, in the DFT code. The learned potential PET-MAD searched for the face's reconstruction and the film's placing, and DFT relaxed the lowest that it found, with the ceramic's lower half held and the film's outer layers rigid. There is no dipole correction. Each material's crystal and surface energy, and an insulator's band edges, were calculated once beforehand, and aren't among this design's timed runs.", "check_against_measurements": {"summary": "The work of adhesion was compared with published wetting, mostly read at second hand (Harding 1970, Ogino 1973, Li 1992, Gladkikh 2015, and others). Nearly all is of liquid drops, whose works were divided by 0.78, the median ratio of the liquids' measured tensions to the calculated surface energies. On 46 pairs, changes were 0.73 J/m² off, against 0.84 for predicting none, but changes of substrate alone were no better than predicting none, and Fe, Co and Ni on silica came out about 1 J/m² too low. So the least change is supported only for a change of metal. A single contact angle, fitted to all pairs, does better, at 0.60. Pairs that reacted in the laboratory were left out, though some are allowed here, such as Ti on MgO. The angle was not scored, and the height and the barrier are unchecked. Three pairs that were found later, on Y₂O₃ and BaTiO₃, were missed by 0.4 to 0.6 J/m², and leave those figures nearly as they are. Only 16 of the listed crystals were compared, so the rest are unchecked, as are films of Sb, Bi and compounds.", "properties": {"work of adhesion": {"bar": "missed, with an error in a change of 0.73 J/m² where at most 0.45 was allowed, and 73% of signs right where 80% were needed", "least_change_taken_as_resolved": "0.8 J/m²"}}, "failed": {"a work of adhesion's change between two substrates": "an error in a change of 0.68 J/m², against a bar of 0.45 and 0.60 for predicting no change"}}, "work_of_adhesion_J_per_m2": 0.64, "work_to_part_J_per_m2": 0.64, "work_to_part_before_sides_relax_J_per_m2": 1.01, "work_to_part_by_PET_MAD_J_per_m2": 0.68, "given_back_as_sides_relax_J_per_m2": {"film": 0.29, "ceramic": 0.08}, "contact_angle_degrees": 141, "metal_surface_energy_J_per_m2": 2.92, "ceramic_surface_energy_mean_of_both_faces_J_per_m2": 0.6, "first_layer_above_highest_ceramic_atom_angstrom": 2.21, "first_layer_to_nearest_ceramic_atom": {"V–F": {"least_angstrom": 2.11, "mean_angstrom": 2.69, "film_atoms": 8, "film_atoms_near_the_least": 4, "near_means_within_angstrom": 0.35}, "V–Ca": {"least_angstrom": 3.31, "mean_angstrom": 3.45, "film_atoms": 8, "film_atoms_near_the_least": 7, "near_means_within_angstrom": 0.35}}, "in_the_top_angstrom_of_a_cell_of_the_bare_face": "1 F and 1 Ca", "area_angstrom2": 50.8, "film_principal_strains": [0.0349, -0.0199], "angle_as_laid_between_film_shortest_in_plane_bond_and_face_shortest_repeat_degrees": 8.9, "k_mesh": [4, 3, 1], "electron_barrier_with_HSE06_edges_eV": 2.74, "ceramic_HSE06_gap_on_its_mesh_eV": 9.53, "barrier_range_over_the_middle_atoms_eV": 0.39, "barrier_definition": "The bulk's HSE06 conduction edge, lined up on the electrostatic potential at the slab's middle atoms, less the slab's r²SCAN+rVV10 Fermi level. The range is the span of those atoms' line-ups. That span is between single sites of a thin, relaxed slab, and isn't the mean's error. In 173 test designs the innermost atoms alone moved the mean by at most about 0.25 eV.", "bulk_HSE06_and_r2SCAN_edges_seconds_on_16_CPUs": 4, "structure_relaxed_by_PET_MAD": {"cell_angstrom": [[5.745, 3.317, 0.0], [-3.83, 6.633, 0.0], [0.0, 0.0, 27.573]], "elements": ["F", "F", "F", "F", "Ca", "Ca", "Ca", "Ca", "F", "F", "F", "F", "F", "F", "F", "F", "Ca", "Ca", "Ca", "Ca", "F", "F", "F", "F", "F", "F", "F", "F", "Ca", "Ca", "Ca", "Ca", "F", "F", "F", "F", "V", "V", "V", "V", "V", "V", "V", "V", "V", "V", "V", "V", "V", "V", "V", "V", "V", "V", "V", "V", "V", "V", "V", "V", "V", "V", "V", "V", "V", "V", "V", "V"], "positions_angstrom": [[1.919, 5.528, 5.5], [-1.91, 5.528, 5.5], [0.004, 8.845, 5.5], [0.004, 2.212, 5.5], [0.001, 4.42, 6.313], [1.916, 7.737, 6.313], [-1.914, 7.737, 6.313], [3.831, 4.42, 6.313], [-1.912, 3.316, 7.116], [0.002, 6.633, 7.116], [-3.827, 6.633, 7.116], [1.917, 3.316, 7.116], [0.001, 4.422, 8.659], [1.916, 7.739, 8.659], [-1.914, 7.739, 8.659], [3.83, 4.422, 8.659], [-1.915, 3.317, 9.454], [-0.0, 6.633, 9.454], [0.0, 0.0, 9.454], [1.915, 3.317, 9.454], [1.92, 5.512, 10.38], [-1.9, 5.52, 10.276], [3.783, 2.218, 10.32], [0.017, 2.237, 10.335], [3.839, 6.609, 11.949], [0.028, 6.672, 11.914], [1.877, 9.945, 11.826], [1.888, 3.33, 12.057], [1.93, 5.544, 12.745], [-1.937, 5.572, 12.522], [3.828, 2.182, 12.625], [-0.021, 2.212, 12.655], [-0.141, 4.686, 13.572], [2.064, 7.827, 13.519], [-2.123, 7.621, 13.548], [3.965, 4.242, 13.568], [5.679, 11.044, 15.922], [3.072, 10.584, 15.545], [0.4, 10.364, 15.551], [3.57, 13.092, 15.932], [0.883, 12.747, 15.943], [-1.768, 12.313, 16.066], [1.424, 15.065, 15.543], [2.505, 8.168, 15.522], [0.989, 6.721, 17.846], [4.105, 9.595, 17.736], [1.499, 9.2, 17.74], [4.602, 12.074, 17.81], [1.984, 11.66, 17.806], [-0.64, 11.245, 17.852], [2.437, 14.159, 17.841], [-0.196, 13.774, 17.827], [5.674, 11.056, 19.969], [3.041, 10.642, 19.969], [0.408, 10.227, 19.969], [3.519, 13.129, 19.969], [0.886, 12.714, 19.969], [-1.747, 12.3, 19.969], [1.365, 15.202, 19.969], [2.562, 8.154, 19.969], [1.006, 6.703, 22.073], [4.118, 9.605, 22.073], [1.485, 9.19, 22.073], [4.597, 12.093, 22.073], [1.964, 11.678, 22.073], [-0.669, 11.264, 22.073], [2.442, 14.166, 22.073], [-0.191, 13.751, 22.073]]}, "structure_relaxed_by_DFT": {"cell_angstrom": [[5.745, 3.317, 0.0], [-3.83, 6.633, 0.0], [0.0, 0.0, 27.573]], "elements": ["F", "F", "F", "F", "Ca", "Ca", "Ca", "Ca", "F", "F", "F", "F", "F", "F", "F", "F", "Ca", "Ca", "Ca", "Ca", "F", "F", "F", "F", "F", "F", "F", "F", "Ca", "Ca", "Ca", "Ca", "F", "F", "F", "F", "V", "V", "V", "V", "V", "V", "V", "V", "V", "V", "V", "V", "V", "V", "V", "V", "V", "V", "V", "V", "V", "V", "V", "V", "V", "V", "V", "V", "V", "V", "V", "V"], "positions_angstrom": [[1.919, 5.528, 5.5], [-1.91, 5.528, 5.5], [0.004, 8.845, 5.5], [0.004, 2.212, 5.5], [0.001, 4.42, 6.313], [1.916, 7.737, 6.313], [-1.914, 7.737, 6.313], [3.831, 4.42, 6.313], [-1.912, 3.316, 7.116], [0.002, 6.633, 7.116], [-3.827, 6.633, 7.116], [1.917, 3.316, 7.116], [0.001, 4.422, 8.659], [1.916, 7.739, 8.659], [-1.914, 7.739, 8.659], [3.83, 4.422, 8.659], [-1.915, 3.317, 9.454], [0.0, 6.633, 9.454], [0.0, 0.0, 9.454], [1.915, 3.317, 9.454], [1.915, 5.515, 10.285], [-1.905, 5.526, 10.214], [3.81, 2.216, 10.252], [0.018, 2.229, 10.257], [3.841, 6.599, 11.819], [0.032, 6.671, 11.812], [1.904, 9.97, 11.754], [1.907, 3.319, 11.898], [1.957, 5.518, 12.685], [-1.931, 5.589, 12.481], [3.844, 2.181, 12.6], [-0.001, 2.224, 12.627], [-0.134, 4.596, 13.388], [2.037, 7.8, 13.362], [-1.997, 7.669, 13.48], [3.942, 4.29, 13.447], [5.67, 11.033, 15.865], [2.952, 10.488, 15.607], [0.422, 10.339, 15.526], [3.536, 13.167, 15.871], [0.868, 12.786, 15.826], [-1.775, 12.326, 15.989], [1.458, 14.907, 15.446], [2.387, 8.106, 15.422], [0.986, 6.713, 17.78], [4.068, 9.569, 17.641], [1.464, 9.19, 17.681], [4.581, 12.05, 17.727], [1.956, 11.623, 17.73], [-0.633, 11.25, 17.767], [2.44, 14.134, 17.764], [-0.203, 13.776, 17.737], [5.662, 11.039, 19.813], [3.03, 10.625, 19.813], [0.396, 10.21, 19.813], [3.508, 13.112, 19.813], [0.875, 12.698, 19.813], [-1.758, 12.283, 19.813], [1.354, 15.185, 19.813], [2.551, 8.137, 19.813], [0.995, 6.686, 21.917], [4.107, 9.588, 21.917], [1.474, 9.174, 21.917], [4.585, 12.076, 21.917], [1.952, 11.661, 21.917], [-0.681, 11.247, 21.917], [2.431, 14.149, 21.917], [-0.202, 13.734, 21.917]]}, "run_times": ["search of a film's placings with PET-MAD (68 atoms): 70 s on 16 vCPUs (AMD EPYC).", "r²SCAN+rVV10 relaxation of a slab, 5 runs (32 to 68 atoms): 28 to 177 s each on 16 vCPUs (AMD EPYC, Intel Xeon).", "r²SCAN+rVV10 levels of a slab (68 atoms): 33 s on 16 vCPUs (AMD EPYC)."]}